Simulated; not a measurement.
{"formula": "Sr3Cu2Sc2O5S2", "space_group": "I4/mmm", "property": "relaxed structure and ground state", "method": {"name": "HSEsol", "program": "dft", "in_general": "The crystal is relaxed with density functional theory in a plane-wave PAW code, using HSEsol, a hybrid of PBEsol with a quarter of exact exchange at short range, with spin. DFT starts from a learned potential's guess (PET-MAD or PET-OMat) where that lies near the starting structure, and from the starting structure too where the guess goes far. A few collinear magnetic orders are tried wherever a moment survives, and the relaxation keeps the starting symmetry unless such an order lowers it. All this is at 0 K, for perfectly ordered crystals, without zero-point energy, spin–orbit coupling, a Hubbard U or long-range dispersion forces. Here r²SCAN relaxes each crystal first and searches its magnetic orders. HSEsol then relaxes it again on a coarser k-mesh, and its energy is corrected to the usual mesh by the change that r²SCAN shows between the two. In HSE06, where we tested it, that leaves an error of about 2 meV per atom in an insulator, and up to 20 in a metal. Where both functionals give a crystal no moments and a gap of over 0.15 eV, and r²SCAN shows that the coarser mesh displaces its structure, that is corrected in the same way.", "caveats": ["HSEsol keeps HSE06's screening length, which HSE06's authors chose partly by its agreement with 13 solids' measured band gaps, and this crystal may have been among them."]}, "structure": {"cell": {"a": 4.034, "c": 25.626}, "sites": [["Sr", "2a", 0, 0, 0], ["Sr", "4e", 0, 0, 0.1444], ["Cu", "4d", 0, 0.5, 0.25], ["Sc", "4e", 0, 0, 0.4234], ["O", "2b", 0, 0, 0.5], ["O", "8g", 0, 0.5, 0.0866], ["S", "4e", 0, 0, 0.3016]], "relaxed_in": "HSEsol", "starting_structure": "a measured one from the Crystallography Open Database", "before_relaxation": {"space_group": "I4/mmm", "cell": {"a": 4.076, "c": 25.985}, "sites": [["Sr", "2a", 0, 0, 0], ["Sr", "4e", 0, 0, 0.1431], ["Cu", "4d", 0, 0.5, 0.25], ["Sc", "4e", 0, 0, 0.427], ["O", "2b", 0, 0, 0.5], ["O", "8g", 0, 0.5, 0.087], ["S", "4e", 0, 0, 0.305]]}}, "values": {"volume_Å3_per_atom": 14.9, "density_g_per_cm3": 4.97, "formation_energy_eV_per_atom": -2.633, "band_gap_eV": 3.16, "least_direct_gap_eV": 3.16, "magnetic_order": "none"}, "measured": ["Measured at an unlisted temperature: a = 4.076 Å and c = 25.985 Å (Otzschi et al., Journal of Low Temperature Physics 117, 729, 1999; COD 1521707). The relaxed volume is 3.4% smaller. In the measured cell, the relaxed fractional coordinates put every atom within 0.10 Å of its measured place."], "notes_on_the_results": {"notes": ["Relaxed Sr₃Cu₂Sc₂O₅S₂: space group I4/mmm, 14 atoms in the primitive cell, 14.90 Å³ per atom, 4.97 g/cm³", "Neighbours: Sr1 has 12 O (4 at 2.85 and 8 at 3.00 Å) [SrO₁₂ cuboctahedron]. Sr2 has 4 O at 2.50 Å and 4 S at 3.17 Å. Cu has 4 S at 2.41 Å and 4 Cu at 2.85 Å [CuS₄ tetrahedron, angles 107 to 114°]. Sc has 5 O (1 at 1.96 and 4 at 2.03 Å) and 1 S at 3.12 Å. O1 has 2 Sc at 1.96 Å (180° apart) and 4 Sr at 2.85 Å. O2 has 2 Sc at 2.03 Å (166° apart) and 4 Sr (2 at 2.50 and 2 at 3.00 Å). S has 4 Cu at 2.41 Å, 1 Sc at 3.12 Å and 4 Sr at 3.17 Å. The shortest Sr–Sc distance is 3.34 Å, Sr–Cu 3.38 Å, Sr–Sr 3.70 Å and Sc–Sc 3.93 Å.", "Formation energy: −2.633 eV per atom, from fcc Sr (space group Fm-3m, ferromagnetic in the lowest state that our search found in HSEsol, unlike the real metal), fcc Cu (space group Fm-3m), hcp Sc (space group P6_3/mmc, ferromagnetic in the lowest state that our search found in HSEsol, unlike the real metal), O₂ molecules and orthorhombic S₈ (space group Fddd).", "Magnetism: no moments.", "r²SCAN had relaxed the crystal to 15.33 Å³ per atom.", "Band gap (HSEsol): 3.16 eV, direct, at Γ. On this structure r²SCAN's gap is 2.41 eV, and direct."]}, "run_times": {"this_calculation": ["r²SCAN single point, 4 runs (14 atoms): from 6 s (25 k-points) to 14 s (243 k-points) on 4 vCPUs, summing to 35 s.", "r²SCAN relaxation (14 atoms, 49 k-points, 6 steps): 8 s on 4 vCPUs (AMD EPYC).", "HSEsol relaxation (14 atoms, 25 k-points, 8 steps): 95 s on 16 vCPUs (AMD EPYC).", "r²SCAN single point with band energies, 2 runs (14 atoms, 49 k-points): 8 s (bands at 3 k-points) and 15 s (bands at 44 k-points) on 4 vCPUs (Intel Xeon).", "HSEsol single point (14 atoms, 49 k-points): 47 s on 16 vCPUs (Intel Xeon).", "Together these used 42 vCPU-minutes."]}}